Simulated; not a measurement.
{"formula": "VAgAu2", "space_group": "P4/mmm", "property": "Mössbauer parameters", "of": {"nucleus": "197Au"}, "method": {"name": "r²SCAN", "program": "dft", "known_error": "Those of linear gold(I) were 11 to 38% too small, and those of square-planar gold(III) up to 1.9 mm/s off, most of all where the measured one is near zero. These runs use the DFT code's usual PAW data, as the ground state did."}, "notes": ["The hyperfine field rests on the calculated magnetic order, leaves out its orbital and dipolar parts, which can be as large, and isn't given as a value. It has hardly been tested at this nucleus, and may be several times off.", "Spin–orbit coupling is left out, which can move the gradients at and beside Au. In our tests it moved some heavy elements' by next to nothing, and Bi's in Bi₂Se₃ by over half.", "The gradients are those of the magnetic state, whose order, uneven filling of the orbitals or slight distortion can give a site a gradient or an asymmetry that the structure's symmetry forbids.", "The line was fitted to shifts from −1.47 to +2.45 mm/s, so one outside that range may be further off.", "The remaining notes are on the crystal's structure and ground state.", "r²SCAN can give a metal moments that are too large, or that the real one lacks, and can choose the wrong order."], "values": {"sites": {"Au": {"isomer_shift_mm_per_s": null, "quadrupole_splitting_mm_per_s": -0.22, "Vzz_1e21_V_per_m2": -2.12, "asymmetry": 0, "Vzz_axis": "along c", "contact_hyperfine_field_T": null}}}, "structure": {"cell": {"a": 2.898, "c": 7.974}, "sites": [["V", "1a", 0, 0, 0], ["Ag", "1b", 0, 0, 0.5], ["Au", "2h", 0.5, 0.5, 0.2362]], "relaxed_in": "r²SCAN", "starting_structure": "a calculated one from the Alexandria database"}, "ground_state": {"method": "r²SCAN", "program": "dft", "energy_above_hull_meV_per_atom": 1, "magnetic_order": "antiferromagnetic"}, "notes_on_the_results": {"notes": ["The parameters are for atoms at rest. Velocities are for the γ ray of 77.3 keV. The splitting has the sign of eQVzz, for the ground level's tabulated quadrupole moment Q of +547 mb (Stone, IAEA, INDC(NDS)-0833, 2021).", "At Au the isomer shift comes out as +2.99 mm/s.", "At Au the calculation gives a contact hyperfine field of zero.", "By Löwdin's projections in the DFT code, Au's d orbitals hold 9.69 electrons, and dxy + dx²−y² − (dxz + dyz)/2 − dz² is 0.00, with z along the axis of Vzz. These counts move charge from anions to cations, so they compare only between sites with like neighbours, and to about 0.03 electron. A positive imbalance makes Vzz more positive, but uneven p orbitals, which aren't counted, often outweigh it.", "The isomer shift is against a source in Pt, from the density at the nucleus by a straight line that is fitted to the measured shifts of 12 sites. It misses those by nearly a fifth of their range, so the shift isn't given as a value."]}, "run_times": {"this_property": ["r²SCAN single point with electric field gradients (8 atoms, 2,744 k-points, spin-polarised): 35 s on 16 vCPUs (Intel Xeon).", "r²SCAN single point with electric field gradients on a coarser k-mesh as a check, 3 runs (8 atoms, 1,352 k-points, spin-polarised): 82 s to 3.9 min each on 4 vCPUs (Intel Xeon), summing to 8.0 min.", "r²SCAN search for the lowest filling of the orbitals with electric field gradients on a coarser k-mesh as a check (8 atoms, 1,352 k-points, spin-polarised): 2.8 min on 4 vCPUs (Intel Xeon).", "r²SCAN single point (8 atoms, 648 k-points, spin-polarised): 65 s on 4 vCPUs (Intel Xeon).", "Together these used 57 vCPU-minutes."]}}